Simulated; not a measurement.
{"formula": "Ba4Ru3O10", "space_group": "Cmce", "property": "the elastic constants, and the bulk, shear and Young's moduli", "method": {"name": "small strains, starting from the crystal as relaxed in r²SCAN+D3", "program": "our DFT code", "run_in": "r²SCAN+D3", "as_run": ["Our DFT code strained the relaxed crystal, in r²SCAN+D3."], "in_general": "The cell is strained slightly along each independent direction, its atoms are relaxed, and the elastic constants are read from the stresses, in the ground state's own method and magnetic order. The moduli are Hill's means for a dense polycrystal at 0 K. They say how a perfect crystal gives at first, and nothing of when it yields or breaks. Our DFT code, VASP or ABINIT gives the forces and stresses, and our own scripts fit the constants to them. Outside our DFT code they also relax the atoms, and they correct VASP's stress for its cutoff."}, "notes": ["Our DFT code strained the relaxed crystal, in r²SCAN+D3."], "structure": {"cell": {"a": 5.758, "b": 13.23, "c": 13.047}, "sites": [["Ba", "8f", 0, 0.0353, 0.3621], ["Ba", "8f", 0, 0.2381, 0.1116], ["Ru", "4a", 0, 0, 0], ["Ru", "8f", 0, 0.1243, 0.851], ["O", "8e", 0.25, 0.3774, 0.25], ["O", "8f", 0, 0.0338, 0.1537], ["O", "8f", 0, 0.2314, 0.3533], ["O", "16g", 0.2302, 0.1119, 0.9643]], "relaxed_in": "r²SCAN+D3", "starting_structure": "a calculated one from the Materials Project"}, "values": {"bulk_modulus_in_GPa": 112, "shear_modulus_in_GPa": 51, "Young's_modulus_in_GPa": 132}, "notes_on_the_results": {"notes": ["Elastic constants in GPa (atoms relaxed under strains of about 1%, x along a and y in the plane of a and b): C₁₁ = 190, C₁₂ = 78.4, C₁₃ = 70.8, C₂₂ = 195, C₂₃ = 80.5, C₃₃ = 169, C₄₄ = 52.5, C₅₅ = 48.1, C₆₆ = 45.8.", "A polycrystal, by Hill's mean: bulk modulus 112 GPa, shear modulus 50.7 GPa, Young's modulus 132 GPa, Poisson's ratio 0.30."]}, "run_times": {"this_calculation": ["Our DFT code, r²SCAN+D3 relaxation in a fixed cell for the elastic constants, 7 runs (34 atoms, 500 k-points, spin-polarised): from 16 min (4 steps) to 54 min (8 steps) on 16 vCPUs (AMD EPYC), summing to 4.0 h.", "Our DFT code, r²SCAN+D3 single point for the elastic constants (34 atoms, 500 k-points, spin-polarised): 5.4 min on 16 vCPUs (AMD EPYC).", "Together these used 66 vCPU-hours."]}}